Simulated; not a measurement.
{"formula": "Gd3Co2Ge3", "space_group": "Cmcm", "property": "orbital make-up of the electronic states", "method": {"name": "r²SCAN, with Löwdin's projections of the states", "program": "our DFT code", "known_error": "In our tests on 61 crystals, our DFT code and VASP agreed within 0.05 eV on a centre and 1 point on a share nine times in ten, but another choice of orbitals often changes a share by 10 to 60% of itself, and typically moves a centre by 0.1 eV, or by 0.3 for an early metal's d and 0.7 for a metal's p."}, "notes": ["Our DFT code projects the states on free atoms' orbitals, made orthogonal by Löwdin's method, and our own script averages over energy, so counts and shares are approximate.", "A shell's centre is the mean energy of the middle 80% of its filled states, over all its element's atoms, and its marks are the means around their 10% and 90% points. Its count includes its share of the bonds, so a formally empty shell has one too.", "r²SCAN puts Gd's filled 4f states about 3 eV too high, and its empty ones too low.", "Energies are from the Fermi level, and states are counted down to −12 eV, or −17 for Gd 5d, Ge 4s and Ge 4p. A shell may have gaps between its marks, so its centre is a mean and needn't be a level. Weight in a distant band can pull a mark far out, and the centre too.", "Densities of states are of both spins, and are converged to about 5%, except beside narrow peaks and in dips. Those at the Fermi level are averaged over about 0.1 eV, so beside a steep edge they take in its tail.", "The rest of the states lies in shells that aren't named, such as most elements' outer s, or in no orbital, as between the atoms. Most metals' empty p shells aren't projected on, so their neighbours' counts and shares take in part of that weight.", "The d shell of Gd is wide enough to take in part of the neighbours' states, so its weight in the filled states and at the Fermi level can be too high.", "These states are calculated without spin–orbit coupling, which would split Gd 4f.", "The remaining notes are on the crystal's structure and ground state.", "r²SCAN puts the magnetic metals Cr, Fe and Co too low in energy beside many of their compounds, so one that has been made can seem unstable, most of all where that element is among its competing phases.", "r²SCAN can give a metal moments that are too large, or that the real one lacks, and can choose the wrong order."], "structure": {"cell": {"a": 4.226, "b": 10.533, "c": 14.123}, "sites": [["Gd", "4c", 0, 0.1336, 0.25], ["Gd", "8f", 0, 0.4159, 0.1111], ["Co", "8f", 0, 0.2904, 0.586], ["Ge", "4c", 0, 0.8307, 0.25], ["Ge", "8f", 0, 0.12, 0.0405]], "relaxed_in": "r²SCAN", "starting_structure": "a calculated one from the Open Quantum Materials Database"}, "values": {"filled_shells": {"Gd 5d": {"electrons_per_atom": 2.2, "centre_eV": -2.32, "lower_mark_eV": -7.3, "upper_mark_eV": -0.5}, "Gd 4f": {"electrons_per_atom": 7.0, "centre_eV": -5.08, "lower_mark_eV": -5.2, "upper_mark_eV": -5.0}, "Co 3d": {"electrons_per_atom": 7.8, "centre_eV": -2.07, "lower_mark_eV": -3.5, "upper_mark_eV": -0.6}, "Ge 4s": {"electrons_per_atom": 1.4, "centre_eV": -8.71, "lower_mark_eV": -10.1, "upper_mark_eV": -5.5}, "Ge 4p": {"electrons_per_atom": 3.1, "centre_eV": -2.61, "lower_mark_eV": -4.8, "upper_mark_eV": -0.7}}, "states_at_the_fermi_level_per_eV_per_atom": 0.32, "mean_states_per_eV_per_atom_in_ranges_from_the_fermi_level": {"−1.5 to 0 eV": 0.9, "−0.3 to 0 eV": 0.39, "0 to 0.3 eV": 0.36, "0 to 1.5 eV": 0.58}, "shares_at_the_fermi_level_percent": {"Co 3d": 36, "Gd 5d": 34, "Ge 4p": 21, "Gd 4f": 3, "Ge 4s": 1, "the rest": 6}, "states_at_the_fermi_level_per_eV_per_atom_of_its_element": {"Gd 5d": 0.29, "Gd 4f": 0.022, "Co 3d": 0.46, "Ge 4s": 0.011, "Ge 4p": 0.18}}, "ground_state": {"method": "r²SCAN", "program": "our DFT code", "energy_above_hull_meV_per_atom": 17, "magnetic_order": "ferrimagnetic"}, "notes_on_the_results": {"notes": ["Within 1.5 eV of the Fermi level the density of states, per eV and atom and averaged over about 0.1 eV, is highest (1.48) at −0.80 eV. It stays above half of that from −1.28 to −0.38 eV. Within 1.5 eV of the Fermi level it is lowest (0.32) at the Fermi level."]}, "run_times": {"this_property": ["Our DFT code, r²SCAN single point with density of states (16 atoms, 243 k-points, 1,445-point k-mesh for the density of states, spin-polarised): 3.1 min on 16 vCPUs (AMD EPYC)."]}}